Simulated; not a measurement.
{"formula": "InAs", "space_group": "F-43m", "property": "a dopant's or impurity's charge states, levels and formation energy", "of": {"defect": "Rh on In's site"}, "series": ["Guests on In's site in InAs (F-43m)", "Rh on In's site in different crystals"], "results": {"r²SCAN+rVV10": {"method": {"name": "r²SCAN+rVV10 supercell at one k-point, searched from several starting structures in PBEsol, corrected for its size, and set against HSE06's band edges, with the energies of the states that are stable or nearly so from a larger supercell of 128 atoms at four k-points", "program": "VASP 6.6.1 for the supercells and the alignment of the band edges, and our DFT code for the host's permittivities, gap in HSE06 and competing phases, with our own scripts for the search, the relaxations and the size correction", "known_error": "As it's run here, against 33 measured levels of 4d and 5d metals on a site (21 in Si or Ge), this method was 0.18 eV off on average, or 14% of the gap (35% at worst), and mostly too high, where guessing mid-gap is 26% off. Any that it didn't find in the gap (5) count as at its edge. That passed our mark. For impurities of all sorts it missed our pass mark in Ge, since it lacked over a fifth of the levels and it often mistook the change from one guest to another: 29 levels were 24% of the gap off on average, and mostly too high. The tests of the method as it's run here weren't blind: the calculation, and our rules for which values count, were refined after results on those cases had been seen, though nothing was fitted to them. Formation energies were checked only for 8 interstitial 3d metals in Si, and were 0.43 eV (16%) from measured ones on average, and mostly too low.", "formation_energies": "They are VASP's, all raised by 0.04 eV, which is our DFT code's difference from it on single points at a charge of +1, each with its own elements. That is because VASP's PAW files here are lighter."}, "values": {"host_band_gap_in_HSE06_eV": 0.43, "stable_charges": [1, 0], "further_charges_may_be_stable": true, "transition_levels": [{"charges": "+1/0", "above_valence_band_eV": 0.39, "below_conduction_band_eV": 0.04}], "formation_energy_with_fermi_level_at_valence_band_top_eV": {"+1": 2.12, "0": 2.51, "-1": 3.31}, "formation_energy_with_fermi_level_in_mid_gap_eV": 2.34, "growth_for_these_energies": {"favours_the_defect": "most", "chemical_potentials_from_elements_at_0_K_eV": {"Rh": -0.82, "In": -0.27}, "in_equilibrium_with": ["solid Rh₅In₆ from our own calculations", "solid RhAs₂ from the Materials Project"]}, "unpaired_electrons": {"+1": 1, "0": null}}, "bader_charges": {"method": "Bader's partition of r²SCAN+rVV10's density in our DFT code, on VASP's structures and spins, in units of e. They are usually much smaller than formal charges.", "by_the_cell's_charge": {"+2": {"guest": -0.03, "atom_that_it_replaces": 0.84, "nearest_neighbours": [{"element": "As", "count": 4, "mean_charge": -0.49, "in_the_perfect_crystal": -0.84}]}, "+1": {"guest": -0.03, "atom_that_it_replaces": 0.84, "nearest_neighbours": [{"element": "As", "count": 4, "mean_charge": -0.53, "in_the_perfect_crystal": -0.84}]}, "0": {"guest": -0.09, "atom_that_it_replaces": 0.84, "nearest_neighbours": [{"element": "As", "count": 4, "mean_charge": -0.55, "in_the_perfect_crystal": -0.84}]}}}, "second_code": {"method": "Our DFT code repeated the stable states in r²SCAN+rVV10 as single points on VASP's structures and spins, with its own PAW files and its own energies of the elements. It then searched each for a lower electronic state, with the spin free and the atoms held. The structures, the band edges, any change in a larger supercell and any hydrogen-like estimate are taken from the first calculation, so those aren't checked.", "levels_above_valence_band": {"(+1/0)": {"VASP_eV": 0.39, "dft_eV": 0.39, "difference_as_percent_of_the_gap": 1.2}}, "formation_energy_from_the_elements_in_mid_gap": {"VASP_eV": 1.74, "dft_eV": 1.78, "difference_as_percent": 2.1}, "search_by_charge": {"+2": "It found no state more than 0.05 eV lower.", "+1": "It found no state more than 0.05 eV lower.", "0": "It found no state more than 0.05 eV lower."}}}, "HSE06": {"method": {"name": "HSE06 supercell at one k-point, with the atoms relaxed from where r²SCAN+rVV10 left them after a search in PBEsol, and also from where the other hybrid did, and corrected for its size, with r²SCAN+rVV10's changes of energy in a larger supercell of 128 atoms at four k-points", "program": "Our DFT code, after the semilocal runs in VASP 6.6.1, with our own scripts for the search, the relaxations and the size correction", "known_error": "As it's run here, against 33 measured levels of 4d and 5d metals on a site (21 in Si or Ge), this method was 0.12 eV off on average, or 10% of the gap (32% at worst), and mostly too high, where guessing mid-gap is 26% off. Any that it didn't find in the gap (6) count as at its edge. That passed our mark. For impurities of all sorts it missed our pass mark in Ge, since it lacked over a fifth of the levels and it often mistook the change from one guest to another: 30 levels were 24% of the gap off on average, and mostly too high. The tests of the method as it's run here weren't blind: the calculation, and our rules for which values count, were refined after results on those cases had been seen, though nothing was fitted to them."}, "values": {"host_band_gap_eV": 0.43, "stable_charges": [1, 0], "transition_levels": [{"charges": "+1/0", "above_valence_band_eV": 0.3, "below_conduction_band_eV": 0.12}]}}, "DD-RSH-CAM": {"method": {"name": "DD-RSH-CAM supercell at one k-point, with the atoms relaxed from where r²SCAN+rVV10 left them after a search in PBEsol, and corrected for its size, with r²SCAN+rVV10's changes of energy in a larger supercell of 128 atoms at four k-points", "program": "Our DFT code, after the semilocal runs in VASP 6.6.1, with our own scripts for the search, the relaxations and the size correction", "known_error": "As it's run here, against 31 measured levels of 4d and 5d metals on a site (21 in Si or Ge), this method was 0.17 eV off on average, or 13% of the gap (32% at worst), and mostly too high, where guessing mid-gap is 25% off. Any that it didn't find in the gap (6) count as at its edge. That passed our mark. It gave no value for 2 more. For impurities of all sorts it missed our pass mark in Ge, since it lacked over a fifth of the levels and it often mistook the change from one guest to another: 30 levels were 23% of the gap off on average, and mostly too high. The tests of the method as it's run here weren't blind: the calculation, and our rules for which values count, were refined after results on those cases had been seen, though nothing was fitted to them."}, "values": {"host_band_gap_eV": 0.53, "stable_charges": [1, 0], "transition_levels": [{"charges": "+1/0", "above_valence_band_eV": 0.33, "below_conduction_band_eV": 0.21}], "capture_of_a_carrier": {"check_of_the_relaxation_energy": {"method": "r²SCAN+rVV10 in VASP, on its own structures, corrected for each cell's size", "in_the_first_supercell_at_one_k_point_eV": 0.18, "in_128_atoms_with_four_k_points_eV": 0.06, "note": "If the defect's level is nearly degenerate, those four can hide a real Jahn–Teller distortion, and that cell's value may itself be too low."}, "doubt": "In r²SCAN+rVV10 a larger supercell with four k-points makes the relaxation energy 67% lower. If the defect's level is nearly degenerate, those four can hide a real Jahn–Teller distortion, and that cell's value may itself be too low. Neither cell's value is known to be right. This capture's own is the first cell's, so it and the distance, Huang–Rhys factor, barrier and emission that go with it can't be trusted. The zero-phonon line doesn't depend on it.", "charge_before": 0, "captures": "hole", "zero_phonon_line_eV": 0.33, "relaxation_energy_eV": 0.26, "mean_phonon_energy_meV": 17, "huang_rhys_factor": null, "classical_barrier_to_nonradiative_capture_eV": null, "emission_peak_if_radiative_eV": null, "emission_width_at_300_K_eV": null}}}}, "agreement": "The functionals r²SCAN+rVV10, HSE06 and DD-RSH-CAM agree that this defect can turn positive (a donor level), and that it is stable at a charge of +1 and 0. A level counts here however deep it is, and needn't dope the crystal. Further charges may be stable in r²SCAN+rVV10. The one level that can be compared is (+1/0): r²SCAN+rVV10, HSE06 and DD-RSH-CAM put it 91%, 70% and 62% of the way up their gaps, and differ by 29% of the gap. These results aren't independent: the hybrids start from r²SCAN+rVV10's structures and spins, or from each other's, and try no other charge, and r²SCAN+rVV10 takes HSE06's band edges.", "formation_energy_from_the_elements_in_mid_gap": {"about": "The guest comes from its element at 0 K, and any atom that it replaces returns to its own, so no compound limits their chemical potentials. The Fermi level is in the middle of HSE06's gap, and each method has its own lowest charge there. The elements have r²SCAN's structures and magnetic orders in each method, but for weak moments and moves worth under 0.05 eV, and any change that r²SCAN found in a larger supercell is added in each. Unless it's noted otherwise, the r²SCAN and rev-vdW-DF2 values are VASP's, shifted by our DFT code's difference from it on single points in r²SCAN. The HSE06 value comes from the same code and supercells as its levels, with no dispersion forces. The rev-vdW-DF2 value comes from single points in VASP on r²SCAN's structures and spins, at each charge within 0.5 eV of the lowest in r²SCAN. HSE06's and rev-vdW-DF2's formation energies haven't been checked against measurements. HSE06's value rests on elemental Rh, and a hybrid is poorly suited to a metal with partly filled d bands.", "r²SCAN+rVV10": {"program": "VASP, shifted towards our DFT code", "charge": 1, "energy_eV": 1.78}, "HSE06": {"program": "our DFT code", "charge": 1, "energy_eV": 1.53, "by_charge_with_fermi_level_at_valence_band_top_eV": {"+1": 1.32, "0": 1.62}}, "rev-vdW-DF2": {"program": "VASP, shifted towards our DFT code", "charge": 1, "energy_eV": 1.23}, "agreement": {"on_the_sign": "they agree", "spread_eV": 0.55, "spread_as_percent_of_the_mean_size": 36}}, "explaining_quantities": {"about": "These are for the first supercell, and the charges that came out stable, except those whose energy is only an estimate. Each functional relaxes from the last one's structure, and stops once it's predicted to gain under 8 meV more (16 in r²SCAN, after its first step), so distances may be a few hundredths of an Å off its own minimum, or still the last one's. One k-point can split bonds that should be equal, by as much as 6% for a soft centre in a narrow gap, and so a splitting of that size doesn't show a real distortion. A guest's move off its site may be false too. Orbitals are Kohn–Sham ones at the supercell's one k-point, which misses the band edges, and count from that functional's own valence-band top with no correction for the cell's charge, so they aren't transition levels. The nearest atoms needn't all be bonded.", "host_band_edges_on_r²SCAN+rVV10's_structure_with_the_mean_potentials_aligned": {"r²SCAN+rVV10": {"valence_band_top_eV": 0.0, "conduction_band_bottom_eV": 0.13}, "HSE06": {"valence_band_top_eV": -0.16, "conduction_band_bottom_eV": 0.26}}, "host_static_permittivity_in_HSE06_principal_values": [14.7, 14.7, 14.7], "r²SCAN+rVV10": {"moments_and_shares": "within VASP's atomic spheres", "nearest_atoms_of_the_replaced_atom_Å": {"As": [2.63, 2.63, 2.64, 2.64]}, "by_charge": {"+2": {"is_settled": false, "nearest_atoms_Å": {"As": [2.39, 2.39, 2.4, 2.4]}, "guest_off_its_site_Å": 0.08, "largest_move_of_a_host_atom_Å": 0.3, "the_cell's_moment_μB": 0, "highest_filled_orbital": {"eV": -0.3, "percent_on_the_guest": 8}, "lowest_empty_orbital": {"eV": 0.07, "percent_on_the_guest": 40}}, "+1": {"nearest_atoms_Å": {"As": [2.39, 2.4, 2.4, 2.4]}, "guest_off_its_site_Å": 0.01, "largest_move_of_a_host_atom_Å": 0.25, "the_cell's_moment_μB": 1, "moment_on_the_guest_μB": 0.42, "highest_filled_orbital": {"eV": -0.14, "percent_on_the_guest": 35}, "lowest_empty_orbital": {"eV": 0.3, "percent_on_the_guest": 46}}, "0": {"is_settled": false, "nearest_atoms_Å": {"As": [2.38, 2.39, 2.4, 2.4]}, "guest_off_its_site_Å": 0.16, "largest_move_of_a_host_atom_Å": 0.33, "the_cell's_moment_μB": 0, "highest_filled_orbital": {"eV": 0.02, "percent_on_the_guest": 43}, "lowest_empty_orbital": {"eV": 0.66, "percent_on_the_guest": 43}}}}, "HSE06": {"moments_and_shares": "Hirshfeld's and Voronoi's, in our DFT code", "nearest_atoms_of_the_replaced_atom_Å": {"As": [2.63, 2.63, 2.64, 2.64]}, "by_charge": {"+1": {"nearest_atoms_Å": {"As": [2.4, 2.41, 2.41, 2.41]}, "guest_off_its_site_Å": 0.01, "largest_move_of_a_host_atom_Å": 0.24, "the_cell's_moment_μB": 1, "moment_on_the_guest_μB": 0.47, "highest_filled_orbital": {"eV": -0.28, "percent_on_the_guest": 18}, "lowest_empty_orbital": {"eV": 0.67, "percent_on_the_guest": 33}}, "0": {"nearest_atoms_Å": {"As": [2.39, 2.4, 2.41, 2.41]}, "guest_off_its_site_Å": 0.2, "largest_move_of_a_host_atom_Å": 0.35, "the_cell's_moment_μB": 0, "highest_filled_orbital": {"eV": -0.17, "percent_on_the_guest": 24}, "lowest_empty_orbital": {"eV": 1.06, "percent_on_the_guest": 31}}}}, "DD-RSH-CAM": {"moments_and_shares": "Hirshfeld's and Voronoi's, in our DFT code", "nearest_atoms_of_the_replaced_atom_Å": {"As": [2.63, 2.63, 2.64, 2.64]}, "by_charge": {"+1": {"no_atom_moved_in_this_functional": true, "nearest_atoms_Å": {"As": [2.39, 2.4, 2.4, 2.4]}, "guest_off_its_site_Å": 0.01, "largest_move_of_a_host_atom_Å": 0.25, "the_cell's_moment_μB": 1, "moment_on_the_guest_μB": 0.62, "highest_filled_orbital": {"eV": -0.29, "percent_on_the_guest": 4}, "lowest_empty_orbital": {"eV": 0.69, "percent_on_the_guest": 25}}, "0": {"nearest_atoms_Å": {"As": [2.38, 2.4, 2.4, 2.4]}, "guest_off_its_site_Å": 0.21, "largest_move_of_a_host_atom_Å": 0.37, "the_cell's_moment_μB": 0, "highest_filled_orbital": {"eV": -0.23, "percent_on_the_guest": 19}, "lowest_empty_orbital": {"eV": 1.15, "percent_on_the_guest": 30}}}}}, "structure": {"host": {"relaxed_in": "r²SCAN+rVV10", "relaxed_by": "our DFT code", "cell": {"a": 6.082}, "sites": [["In", "4a", 0, 0, 0], ["As", "4c", 0.25, 0.25, 0.25]], "starting_structure": "a measured one from the Crystallography Open Database"}, "defect_in_r²SCAN+rVV10": {"supercell_vectors_Å": [[9.123, 0.0, -9.123], [0.0, 9.123, -9.123], [9.123, 9.123, 0.0]], "the_16_nearest_atoms_from_the_guest_by_charge_Å": {"+2, not settled": [["As", 1.35, 1.44, 1.34], ["As", -1.34, 1.45, -1.34], ["As", -1.42, -1.31, 1.43], ["As", 1.43, -1.31, -1.42], ["In", -3.03, -2.94, -0.02], ["In", -0.01, -2.94, -3.03], ["In", 0.03, -2.94, 3.05], ["In", 3.05, -2.94, 0.04], ["In", -3.01, 0.07, -3.01], ["In", 3.03, 0.07, 3.03], ["In", 3.07, 0.13, -3.05], ["In", -3.05, 0.13, 3.07], ["In", 0.06, 3.11, -3.02], ["In", -3.02, 3.11, 0.06], ["In", 3.03, 3.1, -0.05], ["In", -0.05, 3.1, 3.03]], "+1": [["As", -1.41, 1.33, -1.41], ["As", 1.41, 1.34, 1.41], ["As", -1.4, -1.37, 1.4], ["As", 1.4, -1.37, -1.4], ["In", -3.02, -2.99, -0.01], ["In", 3.03, -2.98, 0.03], ["In", 0.03, -2.98, 3.04], ["In", -0.01, -2.99, -3.03], ["In", -3.01, 3.01, 0.03], ["In", 0.02, 3.01, -3.02], ["In", 3.03, 3.0, 0.0], ["In", 0.01, 3.01, 3.03], ["In", 3.04, 0.05, -3.03], ["In", -3.03, 0.06, 3.04], ["In", -3.04, 0.01, -3.05], ["In", 3.05, 0.02, 3.05]], "0, not settled": [["As", -1.49, 1.09, -1.5], ["As", 1.49, 1.11, 1.5], ["As", -1.33, -1.47, 1.34], ["As", 1.34, -1.47, -1.34], ["In", -3.0, 2.8, -0.03], ["In", -0.03, 2.81, -3.02], ["In", 3.03, 2.81, 0.06], ["In", 0.06, 2.81, 3.04], ["In", 3.01, -0.12, -3.0], ["In", -2.99, -0.12, 3.02], ["In", -2.99, -3.11, 0.0], ["In", 0.01, -3.11, -3.0], ["In", 3.0, -3.11, 0.03], ["In", 0.02, -3.11, 3.01], ["In", 3.1, -0.16, 3.11], ["In", -3.1, -0.18, -3.11]]}}}, "notes": {"on all the methods": ["Charges from +2 to −4 were calculated, in a supercell of 54 atoms whose images lie 12.9 Å apart. There, at one mean-value k-point, away from Γ, VASP relaxed 42 defect structures with PBEsol, and then, with r²SCAN+rVV10, the best at each charge that the defect held. A relaxation stops, often at its first step in the second functional, once it is predicted to gain under 4 meV more in the first or 8 meV in the second (16 after its first step), and that gain is counted. One that runs out of steps may have up to 50 meV left. The size correction (after Kumagai and Oba) uses a static permittivity of 14.7, from our DFT code's perturbation theory with HSE06. Of the structures in PBEsol, 16 began from random distortions, at charges of +2, +1, 0 and −1. Where PBEsol left other forms near the best there, the lowest few were relaxed in r²SCAN+rVV10 too. That stage found no clearly lower state that is counted.", "An electron that might trap itself beside it wasn't sought.", "Only the nearest neighbours are listed, so longer bonds may be left out.", "Every value leaves out spin–orbit coupling, which in r²SCAN+rVV10 narrows the host's gap by 0.11 eV (80%).", "The host was relaxed with its symmetry kept. On a coarser k-mesh that both codes took, VASP's gap with the supercell's PAW files differs from our DFT code's in HSE06 by −0.006 eV (−1.5%), and in DD-RSH-CAM by −0.042 eV (−7.8%). The conduction-band bottom is set by our DFT code's gap, so depths below it from VASP's cells would change by as much against VASP's own.", "DD-RSH-CAM's share of exact exchange comes from the electronic permittivity in HSE06, since r²SCAN nearly closes the gap, and wasn't made self-consistent. Fitted to the screening in the random-phase approximation on r²SCAN's bands, its inverse range is 1.17 Å⁻¹.", "Spin–orbit coupling closes the host's gap in r²SCAN, or nearly does, and may invert its bands, so that gap's change may understate how far the edges move.", "The search can still miss a lower structure. In 91 settled defects of a random sample, twelve further random starting structures at each charge that they held lowered the least energy at some Fermi level by over 0.1 eV in 11, in r²SCAN's first supercell. The median of those falls was 0.4 eV (17% of the gap), and the largest 1.9 eV. Counting unstable charges too, 27 of 424 states fell by over 0.1 eV. This record's values include no such further random structures.", "To scale any error here, 0.1 eV is 23% of this crystal's gap in HSE06. The tests and other runs of ours that the methods' notes cite mostly used earlier builds of the programs."], "on r²SCAN+rVV10": ["Aligned by the mean electrostatic potential, HSE06's valence-band top lies 0.16 eV below r²SCAN+rVV10's, and its conduction-band bottom 0.14 eV above r²SCAN+rVV10's, whose gap is 0.13 eV with the supercell's settings. Unless it is said below, a deep level stays put while those edges move, so its depth changes by that edge's shift.", "With r²SCAN+rVV10, VASP also relaxed the states that are stable or nearly so in a larger supercell, of 128 atoms whose images lie 17.2 Å apart, and corrected them likewise. That changed their energies by −0.08 eV at +2, +0.08 eV at +1 and +0.25 eV at 0. In that cell they and the perfect crystal were last relaxed with four k-points in place of one, which by itself changed their energies by up to 0.12 eV. The results include those changes, while the structures are the first cell's. Any other charge takes the change of the nearest one that was repeated. Counting from the valence-band top, the first cell alone gave (+1/0) at 0.22 eV. Not all of that is settled. A still larger cell might move (+2/+1) and (+1/0) by up to as much again, either way.", "No negative state was found to be stable in the gap (though the crossing (0/−1) lies only 0.37 eV inside the conduction band). It isn't clear whether one of its orbitals shifts with a band edge from r²SCAN to HSE06, which leaves its level (+2/+1) unsettled.", "At a charge of 0, it has 4 As at 2.39 Å, where In had 4 As at 2.63 Å. At a charge of +1, with one unpaired electron and 60% of the atoms' spin on one Rh, it has 4 As at 2.40 Å, where In had 4 As at 2.63 Å. At a charge of +2, it has 4 As at 2.39 Å, where In had 4 As at 2.63 Å.", "Where Rh has a partly filled d or f shell, its levels are less sure, since r²SCAN misplaces such a shell. The spin isn't settled, since in the first supercell, with two unpaired electrons the charge of 0 lies only about 0.12 eV higher than with none. No sure result came of the search for a distortion that traps a hole at a charge of 0, so a lower state at a charge of +1 may have been missed.", "The energy at a charge of +2 turns on whether one of its orbitals shifts with a band edge from r²SCAN to HSE06, so neither that nor its levels are settled. Whether a charge more positive than +1 is stable isn't known, since that turns on an energy that this method can't give.", "These numbers aren't settled, and are only for information. With the Fermi level at the valence-band top, the formation energy came out at 2.10 eV at a charge of +2. Counted from the valence-band top, the runs put the level (+2/+1) at 0.02 eV.", "With the Fermi level at the valence-band top, the formation energy is 4.51 eV at a charge of −2, 6.16 eV at −3 and 8.30 eV at −4. By these runs those charges are never stable, and in a larger cell the defect may not keep them.", "The chemical potentials rest on energies at 0 K in r²SCAN+rVV10, by our DFT code, of the elements, the host and any competing phases, each relaxed within its symmetry and searched for lower magnetic states in small cells. Those phases were picked from lists of known and predicted crystals by earlier calculations and learned potentials' estimates, so one may have been missed. Unmeasured cells that seem to be only the host with a little of the guest weren't counted.", "The potentials depend on a compound of which our lists have no measured structure. If it isn't really so stable, the defect would usually cost less."], "on HSE06": ["Our DFT code then relaxed the perfect cell and ten of the defect's structures in HSE06, on the same lattice but without dispersion forces. The perfect cell's atoms hardly moved. The valence-band top is the perfect cell's highest level, moved by HSE06's step from its k-point to the true top, and the gap of 0.4 eV is HSE06's by our DFT code.", "At each structure's end our DFT code searched for a lower electronic state, with the net spin free. The atoms were held in that search, so it can miss a state that is lower only once they have moved. For the states that count it found none more than 0.03 eV lower.", "At a charge of −1 the defect was also relaxed from the structure and spin that it has in DD-RSH-CAM, which gave no clearly lower state that it holds tightly.", "With r²SCAN+rVV10, VASP also relaxed the states that are stable or nearly so in a larger supercell, of 128 atoms whose images lie 17.2 Å apart, and corrected them likewise. That changed their energies by −0.08 eV at +2, +0.08 eV at +1 and +0.25 eV at 0. In that cell they and the perfect crystal were last relaxed with four k-points in place of one, which by itself changed their energies by up to 0.12 eV. HSE06 wasn't run in that cell, and its energies at those charges are given the same changes. A still larger cell might move a level by up to as much again, either way. Any other charge takes the change of the nearest one that was repeated.", "As the Fermi level rises through the gap, the defect's charge goes from +1 to 0. (+1/0) lies 0.30 eV above the valence-band top and 0.12 eV below the conduction-band bottom. No negative state was found to be stable in the gap (though the crossing (0/−1) lies only 0.36 eV inside the conduction band).", "Counting from the valence-band top, the study from r²SCAN+rVV10's energies, in the same gap, has (+2/+1) at 0.02 eV; (+1/0) at 0.39 eV. Not all of that study's levels are settled.", "At a charge of 0, it has 4 As at 2.40 Å, where In had 4 As at 2.63 Å. At a charge of +1, with one unpaired electron and 46% of the atoms' spin on one Rh, it has 4 As at 2.41 Å, where In had 4 As at 2.63 Å.", "The defect's own relaxation in HSE06 gained 0.00 eV at +2, 0.00 eV at +1, 0.01 eV at 0, 0.02 eV at −1, 0.02 eV at −2, 0.01 eV at −3 and 0.00 eV at −4.", "Where Rh has a partly filled d or f shell, its levels are less sure, since its starting structures and spins come from semilocal functionals, and a hybrid too can misplace such a shell. No sure result came of the search for a distortion that traps a hole at a charge of 0, so a lower state at a charge of +1 may have been missed."], "on DD-RSH-CAM": ["Our DFT code then relaxed the perfect cell and nine of the defect's structures in DD-RSH-CAM, on the same lattice but without dispersion forces. The perfect cell's atoms hardly moved. The valence-band top is the perfect cell's highest level, moved by DD-RSH-CAM's step from its k-point to the true top, and the gap of 0.5 eV is DD-RSH-CAM's by our DFT code. DD-RSH-CAM's share of exact exchange falls from 100% at short range to 8% at long range, which is the inverse of the crystal's electronic permittivity, and is half way between at 0.4 Å.", "At each structure's end our DFT code searched for a lower electronic state, with the net spin free. The atoms were held in that search, so it can miss a state that is lower only once they have moved. For the states that count it found none more than 0.03 eV lower.", "With r²SCAN+rVV10, VASP also relaxed the states that are stable or nearly so in a larger supercell, of 128 atoms whose images lie 17.2 Å apart, and corrected them likewise. That changed their energies by −0.08 eV at +2, +0.08 eV at +1 and +0.25 eV at 0. In that cell they and the perfect crystal were last relaxed with four k-points in place of one, which by itself changed their energies by up to 0.12 eV. DD-RSH-CAM wasn't run in that cell, and its energies at those charges are given the same changes. A still larger cell might move a level by up to as much again, either way. Any other charge takes the change of the nearest one that was repeated.", "As the Fermi level rises through the gap, the defect's charge goes from +1 to 0. (+1/0) lies 0.33 eV above the valence-band top and 0.21 eV below the conduction-band bottom. No negative state was found to be stable in the gap (though the crossing (0/−1) lies only 0.06 eV inside the conduction band).", "Counting from the valence-band top, the study from r²SCAN+rVV10's energies, in HSE06's gap of 0.4 eV, has (+2/+1) at 0.02 eV; (+1/0) at 0.39 eV. That puts (+2/+1) 0.41 eV and (+1/0) 0.04 eV below HSE06's conduction-band bottom. Not all of that study's levels are settled.", "At a charge of 0, it has 4 As at 2.39 Å, where In had 4 As at 2.63 Å. At a charge of +1, with one unpaired electron and 60% of the atoms' spin on one Rh, it has 4 As at 2.40 Å, where In had 4 As at 2.63 Å.", "The defect's own relaxation in DD-RSH-CAM gained 0.01 eV at +2, 0.00 eV at +1, 0.02 eV at 0, 0.04 eV at −1, 0.05 eV at −2, 0.01 eV at −3 and 0.01 eV at −4.", "At a charge of 0 the defect can capture a hole from the valence-band top, which frees 0.33 eV. The atoms then move, by 4.9 amu^½ Å in mass-weighted distance, and give 0.26 eV to phonons. Of that relaxation, 0.04 eV is the correction for the cell's size, mostly for the ions' polarisation beyond it. The motion and its forces are only those within the cell. By the forces that set off that motion, the phonons' mean energy is 17 meV. Any error in DD-RSH-CAM's gap passes into these energies. This isn't the light of a transition within Rh's own d or f shells, which wasn't calculated. This hybrid's light, as it's calculated here, wasn't checked against measurement. In r²SCAN+rVV10 a larger supercell with four k-points makes the relaxation energy 67% lower. If the defect's level is nearly degenerate, those four can hide a real Jahn–Teller distortion, and that cell's value may itself be too low. Neither cell's value is known to be right. This capture's own is the first cell's, so it and the distance, Huang–Rhys factor, barrier and emission that go with it can't be trusted. The zero-phonon line doesn't depend on it.", "Where Rh has a partly filled d or f shell, its levels are less sure, since its starting structures and spins come from semilocal functionals, and a hybrid too can misplace such a shell. No sure result came of the search for a distortion that traps a hole at a charge of 0, so a lower state at a charge of +1 may have been missed."]}, "run_times": ["HSE06 single point, with a search for lower states, in our DFT code (54 atoms): 13 s on one H200.", "HSE06 relaxation, with a search for lower states, in our DFT code, 11 runs (54 atoms): 10 to 34 s each on one H200.", "HSE06 band edges of the host in our DFT code (2 atoms): 17 s on 16 vCPUs (Intel Xeon).", "DD-RSH-CAM single point, with a search for lower states, in our DFT code, 2 runs (54 atoms): 24 to 30 s each on one H200.", "DD-RSH-CAM relaxation, with a search for lower states, in our DFT code, 10 runs (54 atoms): 12 to 40 s each on one H200.", "DD-RSH-CAM band edges of the host in our DFT code (2 atoms): 13 s on 16 vCPUs (AMD EPYC).", "HSE06 single point of a reference in our DFT code, 2 runs (1 atoms): 16 to 24 s each on 8 vCPUs (AMD EPYC).", "r²SCAN+rVV10 single point, with a search for lower states, in our DFT code, 4 runs (54 atoms): 45 to 216 s each on 8 vCPUs (AMD EPYC, Intel Xeon).", "r²SCAN+rVV10 single point of a reference in our DFT code, 2 runs (1 atoms): 3 s each on 8 vCPUs (AMD EPYC)."]}